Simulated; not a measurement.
{"formula": "GaAl3P4", "space_group": "P-43m", "property": "a dopant's or impurity's charge states, levels and formation energy", "of": {"defect": "Ag on Ga's site"}, "series": ["Guests on Ga's site in GaAl3P4 (P-43m)", "Ag on Ga's site in different crystals"], "results": {"r²SCAN": {"method": {"name": "r²SCAN supercell at one k-point, searched from several starting structures in PBEsol, corrected for its size, and set against HSE06's band edges, with the energies of the states that are stable or nearly so from a larger supercell of 96 atoms", "program": "VASP 6.6.1 for the supercells and the alignment of the band edges, and our DFT code for the host's permittivities, gap in HSE06 and competing phases, with our own scripts for the search, the relaxations and the size correction", "known_error": "As it's run here, against 33 measured levels of 4d and 5d metals on a site (21 in Si or Ge), this method was 0.18 eV off on average, or 14% of the gap (35% at worst), and mostly too high, where guessing mid-gap is 26% off. Any that it didn't find in the gap (5) count as at its edge. That passed our mark. The tests of the method as it's run here weren't blind: the calculation, and our rules for which values count, were refined after results on those cases had been seen, though nothing was fitted to them. Localised holes have come out as much as 0.8 eV too deep, which for Zn in Ga₂O₃ was 108% of the measured depth. Formation energies were checked only for 8 interstitial 3d metals in Si, and were 0.43 eV (16%) from measured ones on average, and mostly too low.", "formation_energies": "They are VASP's, all raised by 0.01 eV, which is our DFT code's difference from it on single points at a charge of −2, each with its own elements. That is because VASP's PAW files here are lighter."}, "values": {"host_band_gap_in_HSE06_eV": 2.31, "stable_charges": [1, 0, -1, -2], "transition_levels": [{"charges": "+1/0", "above_valence_band_eV": 0.25, "below_conduction_band_eV": 2.06}, {"charges": "0/-1", "above_valence_band_eV": null, "below_conduction_band_eV": null}, {"charges": "-1/-2", "rests_on": "the carrier's orbital in the distorted cell without it, which avoids self-interaction", "above_valence_band_eV": 1.38, "below_conduction_band_eV": 0.92, "kind": "hole localised at the defect"}], "formation_energy_with_fermi_level_at_valence_band_top_eV": {"+2": 2.69, "+1": 1.94, "0": 2.18, "-1": 2.96, "-2": 4.34}, "formation_energy_with_fermi_level_in_mid_gap_eV": 1.81, "growth_for_these_energies": {"favours_the_defect": "most", "chemical_potentials_from_elements_at_0_K_eV": {"Ag": 0.0, "Ga": -0.97}, "in_equilibrium_with": ["elemental Ag", "solid Ag₃P₁₁ from the Materials Project", "solid GaP from the Materials Project"]}, "unpaired_electrons": {"+1": null, "0": null, "-1": 1, "-2": 0}}, "bader_charges": {"method": "Bader's partition of r²SCAN's density in our DFT code, on VASP's structures and spins, in units of e. They are usually much smaller than formal charges.", "by_the_cell's_charge": {"+1": {"guest": 0.22, "atom_that_it_replaces": 0.93, "nearest_neighbours": [{"element": "P", "count": 4, "mean_charge": -1.63, "in_the_perfect_crystal": -1.89}]}, "0": {"guest": 0.19, "atom_that_it_replaces": 0.93, "nearest_neighbours": [{"element": "P", "count": 4, "mean_charge": -1.75, "in_the_perfect_crystal": -1.89}]}, "−2": {"guest": 0.11, "atom_that_it_replaces": 0.93, "nearest_neighbours": [{"element": "P", "count": 4, "mean_charge": -2.0, "in_the_perfect_crystal": -1.89}]}}}, "second_code": {"method": "Our DFT code repeated the stable states in r²SCAN as single points on VASP's structures and spins, with its own PAW files and its own energies of the elements. It then searched each for a lower electronic state, with the spin free and the atoms held. The structures, the band edges, any change in a larger supercell and any hydrogen-like estimate are taken from the first calculation, so those aren't checked. For a localised carrier only the closed shell at its structure was repeated, since its energy is taken from that.", "levels_above_valence_band": {"(+1/0)": {"VASP_eV": 0.25, "dft_eV": 0.24, "difference_as_percent_of_the_gap": -0.2}, "(−1/−2)": {"VASP_eV": 1.38, "dft_eV": 1.37, "difference_as_percent_of_the_gap": -0.7}}, "formation_energy_from_the_elements_in_mid_gap": {"VASP_eV": 2.77, "dft_eV": 2.78, "difference_as_percent": 0.4}, "search_by_charge": {"+1": "It found no state more than 0.05 eV lower.", "0": "It found no state more than 0.05 eV lower.", "−2": "It found no state more than 0.05 eV lower."}}}, "HSE06": {"method": {"name": "HSE06 supercell at one k-point, with the atoms relaxed from where r²SCAN left them after a search in PBEsol, and corrected for its size, with r²SCAN's changes of energy in a larger supercell of 96 atoms", "program": "Our DFT code, after the semilocal runs in VASP 6.6.1, with our own scripts for the search, the relaxations and the size correction", "known_error": "As it's run here, against 33 measured levels of 4d and 5d metals on a site (21 in Si or Ge), this method was 0.12 eV off on average, or 10% of the gap (32% at worst), and mostly too high, where guessing mid-gap is 26% off. Any that it didn't find in the gap (6) count as at its edge. That passed our mark. The tests of the method as it's run here weren't blind: the calculation, and our rules for which values count, were refined after results on those cases had been seen, though nothing was fitted to them. It usually binds a localised hole less deeply than the study in r²SCAN does."}, "values": {"host_band_gap_eV": 2.31, "stable_charges": [1, 0, -1, -2], "transition_levels": [{"charges": "+1/0", "above_valence_band_eV": 0.15, "below_conduction_band_eV": 2.15}, {"charges": "0/-1", "above_valence_band_eV": 0.7, "below_conduction_band_eV": 1.6}, {"charges": "-1/-2", "above_valence_band_eV": 1.21, "below_conduction_band_eV": 1.09}], "capture_of_a_carrier": {"charge_before": -1, "captures": "electron", "zero_phonon_line_eV": 1.09, "relaxation_energy_eV": 0.18, "mean_phonon_energy_meV": 38, "huang_rhys_factor": 4.8, "classical_barrier_to_nonradiative_capture_eV": 1.13, "emission_peak_if_radiative_eV": 0.91, "emission_width_at_300_K_eV": 0.25}}}, "DD-RSH-CAM": {"method": {"name": "DD-RSH-CAM supercell at one k-point, with the atoms relaxed from where r²SCAN left them after a search in PBEsol, and corrected for its size, with r²SCAN's changes of energy in a larger supercell of 96 atoms", "program": "Our DFT code, after the semilocal runs in VASP 6.6.1, with our own scripts for the search, the relaxations and the size correction", "known_error": "As it's run here, against 31 measured levels of 4d and 5d metals on a site (21 in Si or Ge), this method was 0.17 eV off on average, or 13% of the gap (32% at worst), and mostly too high, where guessing mid-gap is 25% off. Any that it didn't find in the gap (6) count as at its edge. That passed our mark. It gave no value for 2 more. The tests of the method as it's run here weren't blind: the calculation, and our rules for which values count, were refined after results on those cases had been seen, though nothing was fitted to them. Localised holes have come out over 1 eV too deep, which for Li in MgO is over 150% of the measured depth."}, "values": {"host_band_gap_eV": 2.46, "stable_charges": [1, 0, -1, -2], "transition_levels": [{"charges": "+1/0", "above_valence_band_eV": 0.29, "below_conduction_band_eV": 2.17}, {"charges": "0/-1", "above_valence_band_eV": 0.82, "below_conduction_band_eV": 1.64}, {"charges": "-1/-2", "above_valence_band_eV": 1.3, "below_conduction_band_eV": 1.16}], "capture_of_a_carrier": {"charge_before": -1, "captures": "electron", "zero_phonon_line_eV": 1.16, "relaxation_energy_eV": 0.17, "mean_phonon_energy_meV": 39, "huang_rhys_factor": 4.3, "classical_barrier_to_nonradiative_capture_eV": 1.46, "emission_peak_if_radiative_eV": 0.99, "emission_width_at_300_K_eV": 0.24}}}}, "agreement": "The functionals r²SCAN, HSE06 and DD-RSH-CAM agree that this defect can turn positive (a donor level) or negative (an acceptor level), and that it is stable at a charge of +1, 0, −1 and −2. A level counts here however deep it is, and needn't dope the crystal. Of the levels that can be compared, (−1/−2) differs most: r²SCAN, HSE06 and DD-RSH-CAM put it 60%, 52% and 53% of the way up their gaps, and differ by 8% of the gap. Levels that aren't settled in r²SCAN are left out of this comparison, and may differ more. These results aren't independent: the hybrids start from r²SCAN's structures and spins, or from each other's, and try no other charge, and r²SCAN takes HSE06's band edges.", "formation_energy_from_the_elements_in_mid_gap": {"about": "The guest comes from its element at 0 K, and any atom that it replaces returns to its own, so no compound limits their chemical potentials. The Fermi level is in the middle of HSE06's gap, and each method has its own lowest charge there. The elements have r²SCAN's structures and magnetic orders in each method, but for weak moments and moves worth under 0.05 eV, and any change that r²SCAN found in a larger supercell is added in each. Unless it's noted otherwise, the r²SCAN and rev-vdW-DF2 values are VASP's, shifted by our DFT code's difference from it on single points in r²SCAN. The HSE06 value comes from the same code and supercells as its levels, with no dispersion forces. The rev-vdW-DF2 value comes from single points in VASP on r²SCAN's structures and spins, at each charge within 0.5 eV of the lowest in r²SCAN. HSE06's and rev-vdW-DF2's formation energies haven't been checked against measurements.", "r²SCAN": {"program": "VASP, shifted towards our DFT code", "charge": -1, "energy_eV": 2.78}, "HSE06": {"program": "our DFT code", "charge": -1, "energy_eV": 2.92, "by_charge_with_fermi_level_at_valence_band_top_eV": {"+1": 3.22, "0": 3.37, "−1": 4.08, "−2": 5.29}}, "rev-vdW-DF2": {"no_value": "In r²SCAN the state in mid-gap has a localised carrier that this functional isn't expected to hold, so it wasn't run."}, "agreement": {"on_the_sign": "they agree", "spread_eV": 0.14, "spread_as_percent_of_the_mean_size": 5}}, "explaining_quantities": {"about": "These are for the first supercell, and the charges that came out stable, except those whose energy is only an estimate. Each functional relaxes from the last one's structure, and stops once it's predicted to gain under 8 meV more (16 in r²SCAN, after its first step), so distances may be a few hundredths of an Å off its own minimum, or still the last one's. One k-point can split bonds that should be equal, by as much as 6% for a soft centre in a narrow gap, and so a splitting of that size doesn't show a real distortion. A guest's move off its site may be false too. Orbitals are Kohn–Sham ones at the supercell's one k-point, which misses the band edges, and count from that functional's own valence-band top with no correction for the cell's charge, so they aren't transition levels. The nearest atoms needn't all be bonded.", "host_band_edges_on_r²SCAN's_structure_with_the_mean_potentials_aligned": {"r²SCAN": {"valence_band_top_eV": 0.0, "conduction_band_bottom_eV": 1.94}, "HSE06": {"valence_band_top_eV": -0.29, "conduction_band_bottom_eV": 2.02}}, "host_static_permittivity_in_r²SCAN_principal_values": [10.0, 10.0, 10.0], "r²SCAN": {"moments_and_shares": "within VASP's atomic spheres", "nearest_atoms_of_the_replaced_atom_Å": {"P": [2.37, 2.37, 2.37, 2.37]}, "by_charge": {"+1": {"is_settled": false, "nearest_atoms_Å": {"P": [2.49, 2.49, 2.49, 2.49]}, "guest_off_its_site_Å": 0.01, "largest_move_of_a_host_atom_Å": 0.12, "the_cell's_moment_μB": 3, "moment_on_the_guest_μB": 0.33, "highest_filled_orbital": {"eV": -0.36, "percent_on_the_guest": 15}, "lowest_empty_orbital": {"eV": 0.1, "percent_on_the_guest": 25}}, "0": {"is_settled": false, "nearest_atoms_Å": {"P": [2.45, 2.45, 2.5, 2.5]}, "guest_off_its_site_Å": 0.07, "largest_move_of_a_host_atom_Å": 0.14, "the_cell's_moment_μB": 2, "moment_on_the_guest_μB": 0.25, "highest_filled_orbital": {"eV": 0.04, "percent_on_the_guest": 26}, "lowest_empty_orbital": {"eV": 0.39, "percent_on_the_guest": 26}}, "-1": {"nearest_atoms_Å": {"P": [2.47, 2.47, 2.47, 2.47]}, "guest_off_its_site_Å": 0.01, "largest_move_of_a_host_atom_Å": 0.12, "percent_of_the_trapped_carrier_on_the_guest": 35}, "-2": {"nearest_atoms_Å": {"P": [2.47, 2.47, 2.48, 2.48]}, "guest_off_its_site_Å": 0.01, "largest_move_of_a_host_atom_Å": 0.1, "the_cell's_moment_μB": 0, "highest_filled_orbital": {"eV": 0.55, "percent_on_the_guest": 34}, "lowest_empty_orbital": {"eV": 2.48, "percent_on_the_guest": 2}}}}, "HSE06": {"moments_and_shares": "Hirshfeld's and Voronoi's, in our DFT code", "nearest_atoms_of_the_replaced_atom_Å": {"P": [2.37, 2.37, 2.37, 2.37]}, "by_charge": {"+1": {"nearest_atoms_Å": {"P": [2.5, 2.5, 2.5, 2.5]}, "guest_off_its_site_Å": 0.01, "largest_move_of_a_host_atom_Å": 0.14, "the_cell's_moment_μB": 3, "moment_on_the_guest_μB": 0.46, "highest_filled_orbital": {"eV": -0.43, "percent_on_the_guest": 8}, "lowest_empty_orbital": {"eV": 0.5, "percent_on_the_guest": 15}}, "0": {"no_atom_moved_in_this_functional": true, "nearest_atoms_Å": {"P": [2.45, 2.45, 2.5, 2.5]}, "guest_off_its_site_Å": 0.07, "largest_move_of_a_host_atom_Å": 0.14, "the_cell's_moment_μB": 2, "moment_on_the_guest_μB": 0.34, "highest_filled_orbital": {"eV": 0.03, "percent_on_the_guest": 14}, "lowest_empty_orbital": {"eV": 0.76, "percent_on_the_guest": 16}}, "-1": {"no_atom_moved_in_this_functional": true, "nearest_atoms_Å": {"P": [2.46, 2.47, 2.48, 2.48]}, "guest_off_its_site_Å": 0.01, "largest_move_of_a_host_atom_Å": 0.12, "the_cell's_moment_μB": 1, "moment_on_the_guest_μB": 0.2, "highest_filled_orbital": {"eV": 0.28, "percent_on_the_guest": 15}, "lowest_empty_orbital": {"eV": 0.92, "percent_on_the_guest": 19}}, "-2": {"nearest_atoms_Å": {"P": [2.47, 2.47, 2.47, 2.47]}, "guest_off_its_site_Å": 0.01, "largest_move_of_a_host_atom_Å": 0.1, "the_cell's_moment_μB": 0, "highest_filled_orbital": {"eV": 0.45, "percent_on_the_guest": 18}, "lowest_empty_orbital": {"eV": 2.88, "percent_on_the_guest": 1}}}}, "DD-RSH-CAM": {"moments_and_shares": "Hirshfeld's and Voronoi's, in our DFT code", "nearest_atoms_of_the_replaced_atom_Å": {"P": [2.38, 2.38, 2.38, 2.38]}, "by_charge": {"+1": {"nearest_atoms_Å": {"P": [2.51, 2.51, 2.52, 2.52]}, "guest_off_its_site_Å": 0.01, "largest_move_of_a_host_atom_Å": 0.14, "the_cell's_moment_μB": 3, "moment_on_the_guest_μB": 0.42, "highest_filled_orbital": {"eV": -0.43, "percent_on_the_guest": 7}, "lowest_empty_orbital": {"eV": 0.74, "percent_on_the_guest": 14}}, "0": {"nearest_atoms_Å": {"P": [2.46, 2.46, 2.52, 2.53]}, "guest_off_its_site_Å": 0.08, "largest_move_of_a_host_atom_Å": 0.14, "the_cell's_moment_μB": 2, "moment_on_the_guest_μB": 0.31, "highest_filled_orbital": {"eV": 0.05, "percent_on_the_guest": 13}, "lowest_empty_orbital": {"eV": 1.0, "percent_on_the_guest": 14}}, "-1": {"no_atom_moved_in_this_functional": true, "nearest_atoms_Å": {"P": [2.48, 2.48, 2.48, 2.48]}, "guest_off_its_site_Å": 0.01, "largest_move_of_a_host_atom_Å": 0.12, "the_cell's_moment_μB": 1, "moment_on_the_guest_μB": 0.18, "highest_filled_orbital": {"eV": 0.28, "percent_on_the_guest": 14}, "lowest_empty_orbital": {"eV": 1.11, "percent_on_the_guest": 17}}, "-2": {"nearest_atoms_Å": {"P": [2.48, 2.48, 2.48, 2.48]}, "guest_off_its_site_Å": 0.01, "largest_move_of_a_host_atom_Å": 0.1, "the_cell's_moment_μB": 0, "highest_filled_orbital": {"eV": 0.43, "percent_on_the_guest": 16}, "lowest_empty_orbital": {"eV": 3.06, "percent_on_the_guest": 1}}}}}, "structure": {"host": {"relaxed_in": "r²SCAN", "relaxed_by": "our DFT code", "cell": {"a": 5.473}, "sites": [["Ga", "1a", 0, 0, 0], ["Al", "3c", 0, 0.5, 0.5], ["P", "4e", 0.2502, 0.2502, 0.2502]], "starting_structure": "an ordered model of a disordered alloy, made by putting other elements into a structure from the Materials Project or the Crystallography Open Database and relaxing it with the learned potential PET-OMat"}, "defect_in_r²SCAN": {"supercell_vectors_Å": [[-5.473, -5.473, 5.473], [-5.473, 5.473, 5.473], [-5.473, 0.0, -10.945]], "the_16_nearest_atoms_from_the_guest_by_charge_Å": {"+1, not settled": [["P", 1.44, 1.43, 1.43], ["P", -1.44, 1.43, -1.44], ["P", 1.44, -1.44, -1.44], ["P", -1.44, -1.45, 1.43], ["Al", -2.75, 0.02, 2.75], ["Al", 0.04, -2.76, 2.75], ["Al", -0.02, 2.76, 2.75], ["Al", -2.75, -2.76, -0.03], ["Al", -0.03, -2.76, -2.76], ["Al", -2.76, 2.76, 0.02], ["Al", 2.76, -2.76, 0.02], ["Al", 0.02, 2.75, -2.76], ["Al", 2.76, -0.03, 2.75], ["Al", 2.76, 0.02, -2.76], ["Al", 2.77, 2.76, -0.03], ["Al", -2.76, -0.03, -2.77]], "0, not settled": [["P", 1.49, -1.31, -1.43], ["P", -1.49, -1.31, 1.44], ["P", -1.46, 1.49, -1.39], ["P", 1.45, 1.49, 1.4], ["Al", 0.0, -2.64, -2.71], ["Al", 0.0, -2.64, 2.72], ["Al", -2.77, -2.66, 0.02], ["Al", 2.77, -2.66, -0.01], ["Al", -2.76, 0.06, -2.73], ["Al", 2.76, 0.06, 2.74], ["Al", 0.01, 2.8, -2.72], ["Al", -0.01, 2.8, 2.73], ["Al", 2.79, 0.08, -2.76], ["Al", -2.79, 0.08, 2.77], ["Al", 2.77, 2.82, -0.02], ["Al", -2.77, 2.83, 0.03]], "-1": [["P", 1.44, 1.37, 1.45], ["P", -1.46, 1.36, -1.45], ["P", -1.46, -1.37, 1.44], ["P", 1.44, -1.38, -1.46], ["Al", 2.72, 2.7, 0.02], ["Al", -0.02, 2.7, -2.73], ["Al", 2.73, -2.71, -0.03], ["Al", -2.74, 2.7, -0.02], ["Al", 0.02, 2.71, 2.73], ["Al", -0.03, -2.72, 2.73], ["Al", 0.02, -2.72, -2.74], ["Al", -2.74, -2.72, 0.02], ["Al", 2.76, 0.01, 2.77], ["Al", 2.77, -0.02, -2.77], ["Al", -2.79, -0.02, 2.76], ["Al", -2.78, 0.0, -2.78]], "-2": [["P", -1.42, -1.43, 1.42], ["P", 1.42, -1.43, -1.43], ["P", 1.42, 1.43, 1.43], ["P", -1.42, 1.43, -1.43], ["Al", -2.73, -0.04, 2.72], ["Al", 2.73, -0.04, -2.72], ["Al", 2.73, 0.04, 2.73], ["Al", -2.73, 0.04, -2.73], ["Al", 2.73, 2.74, 0.04], ["Al", -2.73, 2.74, -0.04], ["Al", 0.03, 2.74, 2.73], ["Al", -0.03, 2.74, -2.73], ["Al", 2.73, -2.74, -0.05], ["Al", -2.73, -2.74, 0.04], ["Al", -0.05, -2.74, 2.74], ["Al", 0.04, -2.74, -2.74]]}}}, "notes": {"on all the methods": ["Charges from +4 to −4 were calculated, in a supercell of 48 atoms whose images lie 9.5 Å apart. There, at one mean-value k-point, away from Γ, VASP relaxed 52 defect structures with PBEsol, and then, with r²SCAN, the best at each charge that the defect held. A relaxation stops, often at its first step in the second functional, once it is predicted to gain under 4 meV more in the first or 8 meV in the second (16 after its first step), and that gain is counted. One that runs out of steps may have up to 50 meV left. The size correction (after Kumagai and Oba) uses a static permittivity of 10.0. Of the structures in PBEsol, 24 began from random distortions, at charges of +1, 0, −1 and −2. Where PBEsol left other forms near the best there, the lowest few were relaxed in r²SCAN too. That stage found no clearly lower state that is counted.", "Only the nearest neighbours are listed, so longer bonds may be left out.", "Every value leaves out spin–orbit coupling, which in r²SCAN narrows the host's gap by 0.02 eV (1%).", "The host was relaxed with its symmetry kept. On a coarser k-mesh that both codes took, VASP's gap with the supercell's PAW files differs from our DFT code's in HSE06 by +0.003 eV (+0.1%), and in DD-RSH-CAM by +0.009 eV (+0.4%).", "DD-RSH-CAM's share of exact exchange comes from the electronic permittivity in r²SCAN, and wasn't made self-consistent. Fitted to the screening in the random-phase approximation on r²SCAN's bands, its inverse range is 1.24 Å⁻¹.", "The search can still miss a lower structure. In 91 settled defects of a random sample, twelve further random starting structures at each charge that they held lowered the least energy at some Fermi level by over 0.1 eV in 11, in r²SCAN's first supercell. The median of those falls was 0.4 eV (17% of the gap), and the largest 1.9 eV. Counting unstable charges too, 27 of 424 states fell by over 0.1 eV. This record's values include no such further random structures.", "To scale any error here, 0.1 eV is 4.3% of this crystal's gap in HSE06. The tests and other runs of ours that the methods' notes cite mostly used earlier builds of the programs."], "on r²SCAN": ["Aligned by the mean electrostatic potential, HSE06's valence-band top lies 0.29 eV below r²SCAN's, and its conduction-band bottom 0.08 eV above r²SCAN's, whose gap is 1.94 eV with the supercell's settings. Unless it is said below, a deep level stays put while those edges move, so its depth changes by that edge's shift.", "With r²SCAN, VASP also relaxed the states that are stable or nearly so in a larger supercell, of 96 atoms whose images lie 13.4 Å apart, and corrected them likewise. That changed their energies by −0.19 eV at +1, −0.14 eV at 0, −0.02 eV at −1, −0.09 eV at −1 with the hole trapped and 0.00 eV at −2. The results include those changes, while the structures and the relaxation that follows a capture are the first cell's. Any other charge takes the change of the nearest one that was repeated without a trapped carrier. Counting from the valence-band top, the first cell alone gave (+1/0) at 0.20 eV; (0/−1) unsettled at 0.73 eV; (−1/−2) at 1.29 eV.", "The level (0/−1) isn't settled, since if the localised hole comes out too deep, it comes out too near the valence band. The crossing (0/−2) doesn't depend on that, and lies 1.08 eV above the valence-band top. At the level (−1/−2) the hole is localised on a single Ag (one with 4 P neighbours). Its energy is taken from the orbital that it empties, in the distorted cell with that orbital filled, since r²SCAN would spread it out, and moves with the valence-band top from r²SCAN to HSE06.", "At a charge of −2, it has 4 P at 2.47 Å, where Ga had 4 P at 2.37 Å. At a charge of 0, with two unpaired electrons and 67% of the atoms' spin on one Ag and three P, it has 4 P at 2.45 to 2.50 Å, where Ga had 4 P at 2.37 Å. At a charge of +1, with three unpaired electrons and 74% of the atoms' spin on one Ag and four P, it has 4 P at 2.49 Å, where Ga had 4 P at 2.37 Å. At a charge of −1 the defect has the localised hole. 35% of its orbital is on one Ag, with 42% in all on four P nearby. The Ag's 4 bonds to P, of 2.47 Å, shorten by 0.01 Å.", "These energies put the crystal 3 meV per atom above its competing phases of other formulas, which is within the functional's error, so it is taken as level with them, which narrows the chemical potentials' range or fixes them.", "The following capture's numbers are only for information, and aren't settled, since the carrier is loosely trapped, and in an earlier test in GaN such a one's emission came out 0.8 eV too low, or 23% of its gap. At a charge of −1 the defect can capture an electron from the conduction-band bottom, which frees 0.92 eV. The atoms then move, by 1.4 amu^½ Å in mass-weighted distance, and give 0.16 eV to phonons, so the emission peaks at 0.76 eV. Of that relaxation, 0.05 eV is the correction for the cell's size, mostly for the ions' polarisation beyond it. The motion and its forces are only those within the cell. By the forces that set off that motion, the phonons' mean energy is 38 meV, and so the Huang–Rhys factor is 4.3. That makes the band 0.19 eV wide at half its height in the cold, and 0.24 eV at 300 K. The two states' parabolas cross 0.87 eV up, which is the classical barrier to capture without light. Any error in HSE06's gap passes into these energies.", "Where Ag has a partly filled d or f shell, its levels are less sure, since r²SCAN misplaces such a shell. The spin isn't settled, since in the first supercell, with one unpaired electron the charge of +1 lies only about 0.08 eV higher than with three; and with no unpaired electrons the charge of 0 lies only about 0.08 eV higher than with two.", "These numbers aren't settled, and are only for information. With the Fermi level at the valence-band top, the formation energy came out at 4.65 eV at a charge of +4. Counted from the valence-band top, the runs put the level (0/−1) at 0.78 eV.", "With the Fermi level at the valence-band top, the formation energy is 3.57 eV at a charge of +3. By these runs that charge is never stable, and in a larger cell the defect may not keep it.", "With the Fermi level less than 0.14 eV below the conduction-band bottom its energy is below zero, so it would form until it had pushed the Fermi level back.", "At a charge of +2, where it isn't stable, the last carriers may be the band's own, which only so small a cell holds near the defect. The level (+1/0) lies inside r²SCAN's own valence band, and would leave the gap if it moved with that edge to HSE06's. In GaN, two holes that spread as far over their neighbours as this one still came out about 0.2 eV too deep, or 6% of its gap, in the larger supercell.", "The chemical potentials rest on energies at 0 K in r²SCAN, by our DFT code, of the elements, the host and any competing phases, each relaxed within its symmetry and searched for lower magnetic states in small cells. Those phases were picked from lists of known and predicted crystals by earlier calculations and learned potentials' estimates, so one may have been missed. Unmeasured cells that seem to be only the host with a little of the guest weren't counted."], "on HSE06": ["Our DFT code then relaxed the perfect cell and ten of the defect's structures in HSE06, on the same lattice. The perfect cell's atoms hardly moved. The valence-band top and the gap of 2.31 eV are HSE06's by our DFT code for the crystal's own cell, whose atoms were relaxed likewise, but on a k-mesh and with its symmetry kept. That hardly changed the gap.", "At each structure's end our DFT code searched for a lower electronic state, with the net spin free. The atoms were held in that search, so it can miss a state that is lower only once they have moved. For the states that count it found none more than 0.03 eV lower.", "With r²SCAN, VASP also relaxed the states that are stable or nearly so in a larger supercell, of 96 atoms whose images lie 13.4 Å apart, and corrected them likewise. That changed their energies by −0.19 eV at +1, −0.14 eV at 0, −0.09 eV at −1 and 0.00 eV at −2. HSE06 wasn't run in that cell, and its energies at those charges are given the same changes. Any other charge takes the change of the nearest one that was repeated without a trapped carrier. Where its own hole is spread and not trapped, that state takes the change of the one without it.", "As the Fermi level rises through the gap, the defect's charge goes from +1 to 0, then −1, then −2. (+1/0) lies 0.15 eV above the valence-band top and 2.15 eV below the conduction-band bottom. (0/−1) lies 0.70 eV above the valence-band top and 1.60 eV below the conduction-band bottom. (−1/−2) lies 1.21 eV above the valence-band top and 1.09 eV below the conduction-band bottom.", "Counting from the valence-band top, the study from r²SCAN's energies, in the same gap, has (+1/0) at 0.25 eV; (0/−1) unsettled at 0.78 eV; (−1/−2) at 1.38 eV. That study's energy at a charge of −1 isn't plain r²SCAN's, whose self-interaction tends to spread a carrier. The trapped hole's energy is taken from its orbital, as calculated in the same structure without that carrier.", "At a charge of −2, it has 4 P at 2.47 Å, where Ga had 4 P at 2.37 Å. At a charge of −1, with one unpaired electron and 70% of the atoms' spin on one Ag and four P, it has 4 P at 2.47 Å, where Ga had 4 P at 2.37 Å. At a charge of 0, with two unpaired electrons and 68% of the atoms' spin on four P and one Ag, it has 4 P at 2.45 to 2.50 Å, where Ga had 4 P at 2.37 Å. At a charge of +1, with three unpaired electrons and 67% of the atoms' spin on one Ag and four P, it has 4 P at 2.50 Å, where Ga had 4 P at 2.37 Å.", "The defect's own relaxation in HSE06 gained 0.03 eV at +4, 0.02 eV at +3, 0.05 eV at +2, 0.00 eV at +1, 0.00 eV at 0, 0.00 eV at −1 and 0.00 eV at −2. With self-interaction taken out, the study in r²SCAN traps a hole 1.38 eV from the valence-band top, at a charge of −1. Methods can differ by half an eV or more on such a carrier, even on one structure.", "At a charge of −1 the defect can capture an electron from the conduction-band bottom, which frees 1.09 eV. The atoms then move, by 1.7 amu^½ Å in mass-weighted distance, and give 0.18 eV to phonons, so the emission peaks at 0.91 eV. Of that relaxation, 0.06 eV is the correction for the cell's size, mostly for the ions' polarisation beyond it. The motion and its forces are only those within the cell. By the forces that set off that motion, the phonons' mean energy is 38 meV, and so the Huang–Rhys factor is 4.8. That makes the band 0.20 eV wide at half its height in the cold, and 0.25 eV at 300 K. The two states' parabolas cross 1.1 eV up, which is the classical barrier to capture without light. Any error in HSE06's gap passes into these energies. Stiff modes rule the phonons' mean energy, so the Huang–Rhys factor is a lower bound. This isn't the light of a transition within Ag's own d or f shells, which wasn't calculated. This hybrid's light, as it's calculated here, wasn't checked against measurement.", "Where Ag has a partly filled d or f shell, its levels are less sure, since its starting structures and spins come from semilocal functionals, and a hybrid too can misplace such a shell.", "The search can miss holes that are trapped on separate anions, and the hybrid was given a further start for them only where its notes say so, on one choice of atoms. So a state with several holes may lie lower than any here, by some tenths of an eV or more, which would move or add levels on the valence band's side."], "on DD-RSH-CAM": ["Our DFT code then relaxed the perfect cell and ten of the defect's structures in DD-RSH-CAM, on the same lattice. The perfect cell's atoms moved by up to 0.01 Å, which gained 0.01 eV, and the defect's structures were given the same moves beforehand. The valence-band top and the gap of 2.46 eV are DD-RSH-CAM's by our DFT code for the crystal's own cell, whose atoms were relaxed likewise, but on a k-mesh and with its symmetry kept. That widened the gap by 0.01 eV. DD-RSH-CAM's share of exact exchange falls from 100% at short range to 13% at long range, which is the inverse of the crystal's electronic permittivity, and is half way between at 0.4 Å.", "At each structure's end our DFT code searched for a lower electronic state, with the net spin free. The atoms were held in that search, so it can miss a state that is lower only once they have moved. For the states that count it found none more than 0.03 eV lower.", "With r²SCAN, VASP also relaxed the states that are stable or nearly so in a larger supercell, of 96 atoms whose images lie 13.4 Å apart, and corrected them likewise. That changed their energies by −0.19 eV at +1, −0.14 eV at 0, −0.09 eV at −1 and 0.00 eV at −2. DD-RSH-CAM wasn't run in that cell, and its energies at those charges are given the same changes. Any other charge takes the change of the nearest one that was repeated without a trapped carrier. Where its own hole is spread and not trapped, that state takes the change of the one without it.", "As the Fermi level rises through the gap, the defect's charge goes from +1 to 0, then −1, then −2. (+1/0) lies 0.29 eV above the valence-band top and 2.17 eV below the conduction-band bottom. (0/−1) lies 0.82 eV above the valence-band top and 1.64 eV below the conduction-band bottom. (−1/−2) lies 1.30 eV above the valence-band top and 1.16 eV below the conduction-band bottom.", "Counting from the valence-band top, the study from r²SCAN's energies, in HSE06's gap of 2.3 eV, has (+1/0) at 0.25 eV; (0/−1) unsettled at 0.78 eV; (−1/−2) at 1.38 eV. That puts (+1/0) 2.06 eV and (−1/−2) 0.92 eV below HSE06's conduction-band bottom. That study's energy at a charge of −1 isn't plain r²SCAN's, whose self-interaction tends to spread a carrier. The trapped hole's energy is taken from its orbital, as calculated in the same structure without that carrier.", "At a charge of −2, it has 4 P at 2.48 Å, where Ga had 4 P at 2.38 Å. At a charge of −1, with one unpaired electron and 69% of the atoms' spin on one Ag and four P, it has 4 P at 2.48 Å, where Ga had 4 P at 2.38 Å. At a charge of 0, with two unpaired electrons and 68% of the atoms' spin on four P and one Ag, it has 4 P at 2.46 to 2.53 Å, where Ga had 4 P at 2.38 Å. At a charge of +1, with three unpaired electrons and 67% of the atoms' spin on one Ag and four P, it has 4 P at 2.52 Å, where Ga had 4 P at 2.38 Å.", "The defect's own relaxation in DD-RSH-CAM gained 0.05 eV at +4, 0.04 eV at +3, 0.07 eV at +2, 0.01 eV at +1, 0.01 eV at 0, 0.00 eV at −1 and 0.01 eV at −2. With self-interaction taken out, the study in r²SCAN traps a hole 1.38 eV from the valence-band top, at a charge of −1. Methods can differ by half an eV or more on such a carrier, even on one structure.", "At a charge of −1 the defect can capture an electron from the conduction-band bottom, which frees 1.16 eV. The atoms then move, by 1.6 amu^½ Å in mass-weighted distance, and give 0.17 eV to phonons, so the emission peaks at 0.99 eV. Of that relaxation, 0.05 eV is the correction for the cell's size, mostly for the ions' polarisation beyond it. The motion and its forces are only those within the cell. By the forces that set off that motion, the phonons' mean energy is 39 meV, and so the Huang–Rhys factor is 4.3. That makes the band 0.19 eV wide at half its height in the cold, and 0.24 eV at 300 K. The two states' parabolas cross 1.5 eV up, which is the classical barrier to capture without light. Any error in DD-RSH-CAM's gap passes into these energies. Stiff modes rule the phonons' mean energy, so the Huang–Rhys factor is a lower bound. This isn't the light of a transition within Ag's own d or f shells, which wasn't calculated. This hybrid's light, as it's calculated here, wasn't checked against measurement.", "Where Ag has a partly filled d or f shell, its levels are less sure, since its starting structures and spins come from semilocal functionals, and a hybrid too can misplace such a shell.", "The search can miss holes that are trapped on separate anions, and the hybrid was given a further start for them only where its notes say so, on one choice of atoms. So a state with several holes may lie lower than any here, by some tenths of an eV or more, which would move or add levels on the valence band's side."]}, "run_times": ["HSE06 single point, with a search for lower states, in our DFT code, 2 runs (48 atoms): 46 to 214 s each on 8 vCPUs (Intel Xeon).", "HSE06 relaxation, with a search for lower states, in our DFT code, 11 runs (48 atoms): 49 to 664 s each on 8 vCPUs (AMD EPYC, Intel Xeon).", "HSE06 band edges of the host in our DFT code, 2 runs (8 atoms): 7 to 10 s each on 16 vCPUs (AMD EPYC, Intel Xeon).", "HSE06 relaxation of the host's own cell in our DFT code (8 atoms): 13 s on 8 vCPUs (AMD EPYC).", "DD-RSH-CAM single point, with a search for lower states, in our DFT code, 2 runs (48 atoms): 113 s each on 8 vCPUs (AMD EPYC, Intel Xeon).", "DD-RSH-CAM relaxation, with a search for lower states, in our DFT code, 11 runs (48 atoms): 48 to 1,078 s each on 8 vCPUs (AMD EPYC, Intel Xeon).", "DD-RSH-CAM band edges of the host in our DFT code, 2 runs (8 atoms): 14 to 15 s each on 16 vCPUs (Intel Xeon).", "DD-RSH-CAM relaxation of the host's own cell in our DFT code (8 atoms): 17 s on 8 vCPUs (AMD EPYC).", "HSE06 single point of a reference in our DFT code, 2 runs (1 to 4 atoms): 9 to 31 s each on 8 vCPUs (AMD EPYC).", "r²SCAN single point, with a search for lower states, in our DFT code, 5 runs (48 atoms): 25 to 167 s each on 8 vCPUs (AMD EPYC, Intel Xeon).", "r²SCAN single point of a reference in our DFT code, 2 runs (1 to 4 atoms): 3 to 5 s each on 8 vCPUs (AMD EPYC)."]}